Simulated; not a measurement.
{"formula": "Cu2ICl", "space_group": "I-42d", "property": "spin–orbit splittings at the band edges", "method": {"name": "r²SCAN with spin–orbit coupling", "program": "dft", "known_error": "In our tests on 11 semiconductors with no atom heavier than tellurium, r²SCAN's split-off energies were typically 5% under the measured ones (in Carrier and Wei, arXiv:cond-mat/0403409), while its gaps are usually too narrow, and its spin splittings have had only one test against measurement (Sakano et al., arXiv:1205.3005)."}, "notes": ["The bands, and so the gap, were made self-consistent with spin–orbit coupling, with no atom moved.", "Coordinates of k are in the reciprocal axes of the conventional cell.", "The remaining notes are on the crystal's structure and ground state.", "r²SCAN binds monovalent Cu in halides too weakly against divalent Cu and the metal, by 0.3 to 0.5 eV for each Cu atom in our tests against measurement. So it makes the real CuCl, CuBr and CuI unstable, and halides with less Cu too stable.", "r²SCAN puts Cu's and Ag's filled d levels too high, so such a compound's gap is typically 1 to 2 eV too narrow, and can close."], "caution": "Some of these results are doubtful; see the notes after them.", "structure": {"cell": {"a": 5.645, "c": 11.58}, "sites": [["Cu", "8d", 0.2868, 0.25, 0.125], ["I", "4a", 0, 0, 0], ["Cl", "4b", 0, 0, 0.5]], "relaxed_in": "r²SCAN", "starting_structure": "a calculated one from the Alexandria database"}, "values": {"r²SCAN_gap_without_the_coupling_eV": 1.35, "r²SCAN_gap_with_the_coupling_eV": 1.3, "valence_top_at": "near k = (0.03, 0, 0.01)", "conduction_bottom_at": "Γ", "valence_split_off_energy_eV": 0.13, "valence_spin_splitting_meV": 9, "valence_spin_splitting_coefficient_α_eV_Å": 0.09, "conduction_spin_splitting_meV": 0, "conduction_spin_splitting_coefficient_α_eV_Å": "under 0.05"}, "ground_state": {"method": "r²SCAN", "program": "dft", "energy_above_hull_meV_per_atom": 55, "magnetic_order": "none"}, "notes_on_the_results": {"notes": ["r²SCAN's gap with the coupling, 1.30 eV, is well under HSE06's with spin–orbit coupling, 2.44, which can make the spin splittings many times too large.", "Without the coupling, the valence edge at Γ has three levels within 1.0 meV. With it, the second pair of levels there lies 11 meV lower than the first, and the third 131 meV lower. That fits one threefold level which the crystal field has split, with a split-off energy of 125 meV, though the levels' orbitals weren't examined.", "Without the coupling, the conduction edge isn't a threefold level that lies clear of the other bands, so it gets no split-off energy.", "Spins at the valence edge: the band's two branches lie 9.1 meV apart. The edge lies 0.035 Å⁻¹ from Γ, where time reversal makes them meet, and 1.6 meV higher than the band there. Near Γ they part by 2αk, with a linear coefficient α of 0.09 eV Å across [0 0 1] and next to nothing along it. The spins turn the opposite way to k as k goes round the point, in Dresselhaus's pattern. Their component along any one axis makes up at most 50% of their squared length, with each direction of k weighted by its splitting squared. Rashba's pattern makes up 0% of the spins' squared length, with the same weights.", "Spins at the conduction edge: the band's two branches lie within 1 meV of each other. Near Γ they have no splitting that is linear in k, or one with a coefficient under 0.05 eV Å. The fit gives about 0.005, which is too small to be resolved here."]}, "run_times": {"this_property": ["r²SCAN+SOC single point with band energies (8 atoms, 75 k-points, with a search for the band edges over many further k-points): 40 s on 16 vCPUs (Intel Xeon)."]}}